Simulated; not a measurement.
{"formula": "Sr2(VO)3(SeO3)5", "space_group": "Pnma", "property": "formation and cohesive energy", "units": {"formation energy": "eV per atom", "cohesive energy": "eV per atom"}, "notes": ["These energies are for 0 K, without zero-point motion, and without spin–orbit coupling unless their method names it.", "The starting structure is a measured one from the Crystallography Open Database, with 112 atoms in the primitive cell.", "The ground states with a U are in r²SCAN+U (U = 1 eV on V) and PBE+U (U = 2.4 eV on V).", "Each ground state has the lowest of a few collinear magnetic orders, which needn't be the real crystal's.", "A method without structure_from relaxed the crystal itself. Its time sums all of its runs on this crystal, with any search of magnetic orders. A method with structure_from starts from that ground state, whose runs its time leaves out, and so does one with relaxed_again_from, which then relaxes the crystal by its own method. Runs on elements and free atoms, which many crystals share, are mostly left out too. Machines differ, so like runs' times can differ severalfold. K-points are counted before symmetry."], "calculated": {"the local density approximation": [{"method": "LDA", "program": "our DFT code", "notes": ["Its PAW files were made for PBE, and in tests two programs' LDA formation energies typically differed by 0.01 eV per atom, and by 0.02 in oxides."], "values": {"formation energy": -1.943}, "magnetic_order": "antiferromagnetic", "vCPU_hours": 34, "longest_run": "Our DFT code, LDA single point with band energies (112 atoms, 36 k-points, bands at 73 k-points, spin-polarised): 23 min on 16 vCPUs (Intel Xeon)"}], "GGAs": [{"method": "BLYP", "program": "our DFT code", "values": {"formation energy": -1.717}, "magnetic_order": "antiferromagnetic", "vCPU_hours": 17, "longest_run": "Our DFT code, BLYP single point with band energies (112 atoms, 24 k-points, bands at 45 k-points, spin-polarised): 10 min on 16 vCPUs (Intel Xeon)"}, {"method": "PBE", "program": "our DFT code", "values": {"formation energy": -1.674}, "magnetic_order": "antiferromagnetic", "vCPU_hours": 19, "longest_run": "Our DFT code, PBE single point with band energies (112 atoms, 24 k-points, bands at 35 k-points, spin-polarised): 14 min on 16 vCPUs (AMD EPYC)"}, {"method": "PBEsol", "program": "our DFT code", "values": {"formation energy": -1.732}, "magnetic_order": "antiferromagnetic", "vCPU_hours": 20, "longest_run": "Our DFT code, PBEsol single point with band energies (112 atoms, 24 k-points, bands at 40 k-points, spin-polarised): 8.6 min on 16 vCPUs (AMD EPYC)"}, {"method": "revPBE", "program": "our DFT code", "caution": "Some of these results are doubtful; see the notes after them.", "values": {"formation energy": -1.544}, "magnetic_order": "antiferromagnetic", "vCPU_hours": 20, "longest_run": "Our DFT code, revPBE single point with band energies (112 atoms, 24 k-points, bands at 38 k-points, spin-polarised): 16 min on 16 vCPUs (Intel Xeon)", "notes_on_the_results": {"notes": ["Its relaxation moved far from the starting structure, so its bonding may differ from the real crystal's.", "Its formation energy is from fcc Sr (space group Fm-3m, ferromagnetic in revPBE, unlike the real metal), bcc V (space group Im-3m), trigonal Se (space group P3_121) and O₂ molecules."]}}, {"method": "RPBE", "program": "our DFT code", "caution": "Some of these results are doubtful; see the notes after them.", "values": {"formation energy": -1.542}, "magnetic_order": "antiferromagnetic", "vCPU_hours": 18, "longest_run": "Our DFT code, RPBE single point with band energies (112 atoms, 24 k-points, bands at 38 k-points, spin-polarised): 9.7 min on 16 vCPUs (Intel Xeon)", "notes_on_the_results": {"notes": ["Its relaxation moved far from the starting structure, so its bonding may differ from the real crystal's.", "Its formation energy is from fcc Sr (space group Fm-3m, ferromagnetic in RPBE, unlike the real metal), bcc V (space group Im-3m), trigonal Se (space group P3_121) and O₂ molecules."]}}], "GGAs with dispersion forces": [{"method": "PBE+D3", "program": "our DFT code", "values": {"formation energy": -1.697}, "magnetic_order": "antiferromagnetic", "vCPU_hours": 19, "longest_run": "Our DFT code, PBE+D3 single point with band energies (112 atoms, 24 k-points, bands at 40 k-points, spin-polarised): 8.0 min on 16 vCPUs (AMD EPYC)"}, {"method": "revPBE+D3", "program": "our DFT code", "values": {"formation energy": -1.597}, "magnetic_order": "antiferromagnetic", "vCPU_hours": 17, "longest_run": "Our DFT code, revPBE+D3 single point with band energies (112 atoms, 24 k-points, bands at 32 k-points, spin-polarised): 14 min on 16 vCPUs (AMD EPYC)"}], "meta-GGAs": [{"method": "LAK", "program": "VASP 6.6.1", "values": {"formation energy": -1.886}, "magnetic_order": "antiferromagnetic", "notes_on_the_results": {"notes": ["Its formation energy is from fcc Sr (space group Fm-3m), bcc V (space group Im-3m, antiferromagnetic in LAK, unlike the real metal), trigonal Se (space group P3_121) and O₂ molecules."]}}, {"method": "r²SCAN", "program": "our DFT code", "values": {"formation energy": -1.839, "cohesive energy": 4.75}, "magnetic_order": "antiferromagnetic", "vCPU_hours": 19, "longest_run": "Our DFT code, r²SCAN single point with band energies (112 atoms, 24 k-points, bands at 40 k-points, spin-polarised): 10 min on 16 vCPUs (Intel Xeon)", "notes_on_the_results": {"notes": ["Its formation energy is from fcc Sr (space group Fm-3m, ferromagnetic in r²SCAN, unlike the real metal; the moments lower it by about 8 meV per atom), bcc V (space group Im-3m), trigonal Se (space group P3_121) and O₂ molecules."]}}, {"method": "r²SCAN+D3", "program": "our DFT code", "values": {"formation energy": -1.855}, "magnetic_order": "antiferromagnetic", "vCPU_hours": 23, "longest_run": "Our DFT code, r²SCAN+D3 single point with band energies (112 atoms, 24 k-points, bands at 31 k-points, spin-polarised): 18 min on 16 vCPUs (Intel Xeon)", "notes_on_the_results": {"notes": ["Its formation energy is from fcc Sr (space group Fm-3m, ferromagnetic in r²SCAN+D3, unlike the real metal; the moments lower it by about 8 meV per atom), bcc V (space group Im-3m), trigonal Se (space group P3_121) and O₂ molecules."]}}, {"method": "r²SCAN+D4", "program": "our DFT code", "values": {"formation energy": -1.874}, "magnetic_order": "antiferromagnetic", "vCPU_hours": 20, "longest_run": "Our DFT code, r²SCAN+D4 single point with band energies (112 atoms, 24 k-points, bands at 31 k-points, spin-polarised): 16 min on 16 vCPUs (Intel Xeon)", "notes_on_the_results": {"notes": ["Its formation energy is from fcc Sr (space group Fm-3m, ferromagnetic in r²SCAN+D4, unlike the real metal; the moments lower it by about 8 meV per atom), bcc V (space group Im-3m), trigonal Se (space group P3_121) and O₂ molecules."]}}, {"method": "r²SCAN+rVV10", "program": "our DFT code", "values": {"formation energy": -1.882, "cohesive energy": 4.86}, "magnetic_order": "antiferromagnetic", "vCPU_hours": 23, "longest_run": "Our DFT code, r²SCAN+rVV10 single point with band energies (112 atoms, 24 k-points, bands at 40 k-points, spin-polarised): 14 min on 16 vCPUs (Intel Xeon)", "notes_on_the_results": {"notes": ["Its formation energy is from fcc Sr (space group Fm-3m, ferromagnetic in r²SCAN+rVV10, unlike the real metal; the moments lower it by about 8 meV per atom), bcc V (space group Im-3m), trigonal Se (space group P3_121) and O₂ molecules."]}}, {"method": "SCAN", "program": "VASP 6.6.1", "values": {"formation energy": -1.879}, "magnetic_order": "antiferromagnetic", "notes_on_the_results": {"notes": ["Its formation energy is from fcc Sr (space group Fm-3m, ferromagnetic in SCAN, unlike the real metal), bcc V (space group Im-3m, ferromagnetic in SCAN, unlike the real metal), trigonal Se (space group P3_121) and O₂ molecules."]}}], "functionals with a Hubbard U": [{"method": "PBE+U", "program": "our DFT code", "is_fitted_to_such_measurements": true, "notes": ["The reference energies of O₂, F₂, Cl₂ and each metal with a U, and most values of U, were fitted to measured formation enthalpies, which may have included this crystal's."], "values": {"formation energy": -1.946}, "magnetic_order": "antiferromagnetic, undecided", "vCPU_hours": 19, "longest_run": "Our DFT code, PBE+U single point with band energies (112 atoms, 24 k-points, bands at 38 k-points, spin-polarised): 7.2 min on 16 vCPUs (AMD EPYC)"}, {"method": "r²SCAN+U", "program": "our DFT code", "is_fitted_to_such_measurements": true, "notes": ["The reference energies of O₂, F₂, Cl₂ and each metal with a U, and most values of U, were fitted to measured formation enthalpies, which may have included this crystal's."], "values": {"formation energy": -1.853}, "magnetic_order": "antiferromagnetic, undecided", "vCPU_hours": 24, "longest_run": "Our DFT code, r²SCAN+U single point with band energies (112 atoms, 24 k-points, bands at 29 k-points, spin-polarised): 11 min on 16 vCPUs (AMD EPYC)", "notes_on_the_results": {"notes": ["Its formation energy is from fcc Sr (space group Fm-3m, ferromagnetic in r²SCAN, unlike the real metal; the moments lower it by about 8 meV per atom), V's fitted energy, trigonal Se (space group P3_121) and O₂'s fitted energy."]}}], "hybrid functionals": [{"method": "B3LYP", "program": "our DFT code", "values": {}, "magnetic_order": "antiferromagnetic, undecided", "vCPU_hours": 109, "longest_run": "Our DFT code, B3LYP single point (112 atoms, 2 k-points, spin-polarised): 66 min on 32 vCPUs (AMD EPYC)"}, {"method": "HSE06", "program": "our DFT code", "values": {"formation energy": -1.777}, "magnetic_order": "antiferromagnetic, undecided", "vCPU_hours": 95, "longest_run": "Our DFT code, HSE06 single point (112 atoms, 2 k-points, spin-polarised): 52 min on 32 vCPUs (AMD EPYC)", "notes_on_the_results": {"notes": ["Its formation energy is from fcc Sr (space group Fm-3m, ferromagnetic in the lowest state that our search found in HSE06, unlike the real metal; the moments lower it by about 5 meV per atom), bcc V (space group Im-3m, ferromagnetic in the lowest state that our search found in HSE06, unlike the real metal; the moments lower it by about 35 meV per atom), trigonal Se (space group P3_121) and O₂ molecules."]}}, {"method": "HSE06+D3", "program": "our DFT code", "values": {"formation energy": -1.79}, "magnetic_order": "antiferromagnetic, undecided", "vCPU_hours": 73, "longest_run": "Our DFT code, HSE06+D3 single point (112 atoms, 2 k-points, spin-polarised): 44 min on 32 vCPUs (AMD EPYC)", "notes_on_the_results": {"notes": ["Its formation energy is from fcc Sr (space group Fm-3m, ferromagnetic in the lowest state that our search found in HSE06+D3, unlike the real metal; the moments lower it by about 5 meV per atom), bcc V (space group Im-3m, ferromagnetic in the lowest state that our search found in HSE06+D3, unlike the real metal; the moments lower it by about 35 meV per atom), trigonal Se (space group P3_121) and O₂ molecules."]}}, {"method": "HSEsol", "program": "our DFT code", "values": {"formation energy": -1.839}, "magnetic_order": "antiferromagnetic", "vCPU_hours": 402, "longest_run": "Our DFT code, HSEsol relaxation (112 atoms, 2 k-points, spin-polarised, 8 steps): 3.9 h on 32 vCPUs (Intel Xeon)", "notes_on_the_results": {"notes": ["Its formation energy is from fcc Sr (space group Fm-3m, ferromagnetic in the lowest state that our search found in HSEsol, unlike the real metal), bcc V (space group Im-3m, ferromagnetic in the lowest state that our search found in HSEsol, unlike the real metal), trigonal Se (space group P3_121) and O₂ molecules."]}}, {"method": "PBE0", "program": "our DFT code", "values": {}, "magnetic_order": "antiferromagnetic, undecided", "vCPU_hours": 91, "longest_run": "Our DFT code, PBE0 single point (112 atoms, 2 k-points, spin-polarised): 59 min on 32 vCPUs (Intel Xeon)"}, {"method": "r²SCAN0", "program": "our DFT code", "values": {}, "magnetic_order": "antiferromagnetic, undecided", "vCPU_hours": 82, "longest_run": "Our DFT code, r²SCAN0 single point (112 atoms, 2 k-points, spin-polarised): 43 min on 32 vCPUs (Intel Xeon)", "notes_on_the_results": {"notes": ["Its formation energy is from fcc Sr (space group Fm-3m, ferromagnetic in the lowest state that our search found in r²SCAN0, unlike the real metal), bcc V (space group Im-3m), trigonal Se (space group P3_121) and O₂ molecules."]}}, {"method": "r²SCANh", "program": "our DFT code", "values": {}, "magnetic_order": "antiferromagnetic", "vCPU_hours": 66, "longest_run": "Our DFT code, r²SCANh single point (112 atoms, 2 k-points, spin-polarised): 31 min on 32 vCPUs (AMD EPYC)", "notes_on_the_results": {"notes": ["Its formation energy is from fcc Sr (space group Fm-3m, ferromagnetic in the lowest state that our search found in r²SCANh, unlike the real metal; the moments lower it by about 15 meV per atom), bcc V (space group Im-3m), trigonal Se (space group P3_121) and O₂ molecules."]}}]}, "without_a_value": [{"methods": ["AM05 in VASP", "BEEF-vdW in VASP", "vdW-DF2 in VASP", "rev-vdW-DF2 in VASP", "optB86b-vdW in VASP", "optB88-vdW in VASP", "vdW-DF-cx in VASP", "vdW-DF3-opt2 in VASP", "rVV10 in VASP", "PBEsol in VASP", "r²SCAN in VASP", "PBE in VASP", "revTPSS in VASP"], "why": "It gave no result. It was stopped before it finished."}, {"methods": ["r²SCAN in ABINIT"]}, {"methods": ["MS2 in VASP"], "why": "It gave no result. VASP ran short of memory."}, {"methods": ["r²SCAN-L in VASP"], "why": "Our set-up doesn't run it."}, {"methods": ["OFR2 in VASP"], "why": "Our set-up doesn't run it."}]}